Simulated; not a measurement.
{"formula": "Y2MnTe4", "space_group": "Fd-3m", "property": "relaxed structure and formation energy", "method": {"name": "r²SCAN+rVV10", "program": "dft", "known_error": "On compounds with a large volume per atom in our tests, it missed measured formation enthalpies by 0.06 eV per atom and volumes by 1.7% on average. Its competing phases and elements may have used one too. Put on one zero, their energies agreed within 0.13 meV per atom in nine of ten, but about one magnetic run in fifty ended in another state."}, "notes": ["A learned potential took the relaxation's first steps, and DFT finished it. No distortion of lower symmetry was looked for, except any that an order of spins or orbitals brings, so the crystal may be unstable against one.", "The values with spin–orbit coupling rest on a further run, with no atom moved and the spins started along c. All the others leave it out.", "The hull is built from a list of measured and predicted phases of these elements, in the same method. Most of those were relaxed by a learned potential and then loosely by DFT, which in a few left the potential's cell as it was.", "In our tests the cohesive energies of 22 transition metals missed by 0.4 eV per atom on average, and a compound carries its elements' errors in proportion.", "Our list of phases has no other structure of this formula, so none was compared.", "Its gap is called direct or indirect in the zone of the magnetic cell, which is twice as large as the crystal's primitive cell and folds its bands.", "Without a U, the gap in r²SCAN+rVV10 of a compound with moments on an open d shell can be several times too narrow.", "With spin–orbit coupling a gap in r²SCAN+rVV10 is usually too narrow, so it needn't be nearer the real one than the gap without.", "r²SCAN+rVV10 can choose the wrong magnetic order, or give one to a crystal that really has none."], "caution": "Some of these results are doubtful; see the notes after them.", "structure": {"origin_choice": 2, "cell": {"a": 12.391}, "sites": [["Y", "16c", 0, 0, 0], ["Mn", "8b", 0.375, 0.375, 0.375], ["Te", "32e", 0.2476, 0.2476, 0.2476]], "relaxed_in": "r²SCAN+rVV10", "before_relaxation": {"source": "a calculated one from the Alexandria database", "space_group": "Fd-3m", "origin_choice": 2, "cell": {"a": 12.457}, "sites": [["Y", "16c", 0, 0, 0], ["Mn", "8b", 0.375, 0.375, 0.375], ["Te", "32e", 0.248, 0.248, 0.248]]}}, "values": {"formation_energy_eV_per_atom": -1.338, "energy_above_hull_meV_per_atom": 28, "cohesive_energy_eV_per_atom": 4.5, "band_gap_eV": 0.88, "gap_is_direct": true, "least_direct_gap_eV": 0.88, "density_g_per_cm3": 5.19, "volume_Å3_per_atom": 33.97, "magnetic_order": "antiferromagnetic", "kind_of_order_is_decided_in_this_method": true, "net_moment_μB_per_formula_unit": 0.0, "formation_energy_with_spin_orbit_eV_per_atom": -1.329, "band_gap_with_spin_orbit_eV": 0.65, "dimensions_of_bonding": 3, "is_polar": false, "nearest_neighbours_Å": {"Mn–Te": 2.73, "Y–Te": 3.07}, "neighbours": {"Y": "6 Te at 3.07 Å [YTe₆ octahedron]", "Mn": "4 Te at 2.73 Å [MnTe₄ tetrahedron]", "Te": "1 Mn at 2.73 Å and 3 Y at 3.07 Å"}, "lowest_mixture_of_other_formulas": [{"formula": "Y2Te3", "space_group": "Fddd", "share_of_atoms": 0.714, "formation_energy_eV_per_atom": -1.685, "structure_is_from": "the Materials Project"}, {"formula": "MnTe", "space_group": "P4/nmm", "share_of_atoms": 0.286, "formation_energy_eV_per_atom": -0.568, "structure_is_from": "our own calculations"}], "energy_above_that_mixture_meV_per_atom": 28}, "notes_on_the_results": {"notes": ["Through its 6 Te, Y shares edges with 6 Y, and corners with 6 Mn. Through its 4 Te, Mn shares corners with 12 Y.", "The formation energy is relative to hcp Y (ferromagnetic in r²SCAN+rVV10, unlike the real metal; the moments lower that metal by about 40 meV per Y atom), antiferromagnetic δ-Mn (lower in r²SCAN+rVV10 than its usual form) and trigonal Te.", "The MnTe in the mixture lies 12 meV per atom below its usual form, which is in space group P6_3/mmc (COD 1537607).", "Its band edges weren't searched for again with spin–orbit coupling, so its gap with that may be too wide."]}, "run_times": {"relaxation_and_ground_state": ["The learned potential PET-OMat, first guess at the structure, which DFT may not use (14 atoms): 10 s on 4 vCPUs (Intel Xeon).", "r²SCAN+rVV10 single point, 3 runs (14 atoms, spin-polarised): from 11 s (3×3×3 k-mesh) to 20 s (4×4×4 k-mesh, light settings) on 4 vCPUs (AMD EPYC), summing to 47 s.", "r²SCAN+rVV10 single point, 7 runs (spin-polarised): from 10 s (14 atoms, 128 k-points) to 45 s (28 atoms, 64 k-points) on 16 vCPUs (AMD EPYC), summing to 2.6 min.", "r²SCAN+rVV10 relaxation (14 atoms, 4×4×4 k-mesh, spin-polarised, 4 steps): 12 s on 16 vCPUs (AMD EPYC).", "r²SCAN+rVV10 single point with band energies, 3 runs (28 atoms, spin-polarised): from 36 s (18 k-points, bands at 11 k-points) to 2.1 min (64 k-points, bands at 52 k-points) on 16 vCPUs (AMD EPYC), summing to 3.4 min.", "r²SCAN+rVV10+SOC single point with band energies (28 atoms, 18 k-points, bands at 11 k-points): 19 min on 16 vCPUs (AMD EPYC).", "Together these used 6.7 vCPU-hours."]}}